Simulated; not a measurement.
{"subject": "A step of wet etching: the Si–Si bond of SiH₂(OH)–SiH₂CH₃, attacked in water by OH⁻, with 3 further water molecules", "context": "The cluster is a free molecule that stands for one site of carbon-doped silicon, with no lattice to hold it. The etchant is met in TMAH, KOH and ammonia baths. Clusters and etchants are crossed systematically, so this needn't be a workable etch, and one step's rate isn't a film's etch rate.", "cluster_smiles": "C[SiH2:2][SiH2:1]O", "etchant_smiles": "[OH-:3]", "numbered_atoms": "1 is the centre, 2 leaves it, and 3 or an atom like it attacks. Protons on N, O, S and halogens are free to move, so the names are of the starting forms.", "total_charge": -1, "method": {"search": "A learned potential (OrbMol-v2), with a correction for the solvent that we fitted to DFT, searched at random for the complexes, intermediates and saddles, with protons passing directly or by way of the other molecules. It kept only paths on which the named etchant breaks the named bond, though a water may bind the centre too, and which leave the cluster's other bonds whole. So an attack by another of the molecules, on another bond or on a capping group may be faster. Most of that search ran on a quicker network that we taught to copy the potential, which then refined the lowest. All structures are closed shells, so no path by way of radicals, or of the solid's own electrons and holes, was searched.", "structures_and_vibrations": "B3LYP-D4 in PySCF, in a C-PCM continuum of water with SMD's radii (but at least 2 Å for metals), then converged the lowest candidates, followed each saddle downhill to both its ends by relaxations in short steps, and gave the vibrations, by differences of its forces. Its basis is def2-SVP on H to F, and def2-TZVP on heavier atoms without the main groups' f functions, with diffuse functions on N, chalcogens and halogens. Every structure, vibration and energy here is from DFT or beyond. ", "energies": "Final energies are single points by PySCF, in the def2-TZVPD basis with density fitting, in SMD's continuum of water at 25 °C, with SMD18's radii for Br and I and at least 2 Å for each metal. Elements past Kr have def2's scalar-relativistic core potentials, and there is no other relativity, no spin–orbit coupling and no counterpoise correction. The second continuum is C-PCM, with 1.2 times the van der Waals radii (1.32 Å for H, and at least 2.4 Å for metals) and no surface tensions. The values in a vacuum are on the same structures. There most ions with two or more negative charges don't bind their last electrons, which only the basis holds in. CCSD(T) is a composite estimate of its basis limit in a vacuum, with ωB97M-V's solvation energy added: Hartree–Fock in quadruple zeta, MP2's correlation extrapolated from triple and quadruple zeta (both by PySCF), and Psi4's DLPNO-CCSD(T) less its local MP2 in triple zeta, with its normal cut-offs, but for a tight one on pairs and looser ones on triples. The bases are jun-cc-pV(n+d)Z for H, B to F and Al to Cl, cc-pwCVnZ for the d block, and aug-cc-pwCVnZ less its highest diffuse shell for the heavier p block, with core potentials from Cu on. The d block's outer cores and the heavier p block's d shells are correlated, and other cores are frozen. On 14 small reactions of ours, the local approximation was 0.014 eV (0.6% of their mean size) from canonical CCSD(T) on average, and at most 0.04 eV (3%), and bound every complex a little too weakly.", "charges_and_bond_orders": "Charges, Wiberg's bond orders (both in intrinsic atomic orbitals) and frontier levels are ωB97M-V's in SMD. Atoms are numbered by their lines in that point's own structure, and angles are in degrees.", "free_energies": "A free energy adds to each method's energy the zero-point and thermal terms of a rigid rotor and harmonic oscillator, with Grimme's free-rotor entropy for soft modes, at 1 mol/L. Each state is the lowest arrangement that was found for it, with no symmetry number or entropy of conformers, so values are for one bond. Changes of conformer and of hydrogen bonds, the moves of protons away from an intermediate's centre or within the reactants' and products' complexes, and a metal's uptake of water are all taken to be fast.", "barriers_and_rates": "The barrier is the largest rise in free energy along the path, from the separate reactants, their complex, or any intermediate that is reached before that rise's top. B3LYP-D4, with estimated thermal terms, judges which minima off the path are so reached. But where such a minimum seemed deep enough to raise the barrier, and its way in lay within about 30 kJ/mol of that top, ωB97M-V at 25 °C settles it for all methods. Every method's barrier is along the path that is lowest by ωB97M-V, which needn't be its own lowest. Rates are Eyring's, with no tunnelling or recrossing. The continuum is that of pure water at 25 °C at every temperature, which is a rough stand-in for a hot or concentrated bath, and its own entropy is counted in the energy. Bringing molecules together costs a gas's entropy here, so a barrier from the separate reactants probably grows too fast with temperature, by roughly 15 kJ/mol in 100 K, and these rates give no reliable activation energy."}, "known_errors": "These calculations missed their check against measurements, in every method. On 31 measured rates of molecules in water, ωB97M-V's barriers are 13 kJ/mol (17%) off on average, which is over a hundredfold in rate. It orders 49 of 53 clearly different pairs of molecules' rates rightly, but its differences are about as far off as the measured ones are large. Against 19 etch rates of Si, Ge and their compounds, each taken as one site's barrier, it's 27 kJ/mol (30%) off, and orders only 16 of 21 clear pairs rightly, so it doesn't predict selectivities. Its 22 activation energies are 30 kJ/mol (51%) too low on average. No molecule tested an oxidation, fluoride's attack on Si, or any bond of Si or Ge but Si–O, and nothing tested HfO₂, ZrO₂, a low-k film or any III–V compound but AlN. For Si–Si and Si–H bonds, ωB97M-V's barriers are 4 kJ/mol (5%) off on average against five etch rates of silicon, in baths with no oxidant. Water's own path also runs in such a bath, so a barrier above water's doesn't mean that this etchant slows the step. In our own tests, three new searches in place of the one, with an earlier and less thorough way of following them up, moved 102 barriers by 4 kJ/mol (6%) on average, 13 of them by over 10, and by at most 26. Converging and vibrating the structures again in a triple-zeta basis on every atom moved 21 smaller cases' barriers by 1.2 kJ/mol (1.4%) on average, and by at most 4. The forces leave out the grid's response. Adding it, on a finer grid, moved 34 structures' free energies by 0.3 kJ/mol on average (0.4% of a typical barrier), and by at most 3.", "separate_reactants": {"about": "The zero of every level is the cluster alone at 1 mol/L, and the etchant together with its waters at 1 mol/L, each in the continuum.", "cluster": {"centre": "Si3", "centre's_charge": 0.85, "centre's_neighbours": [{"atoms": "Si3–Si2", "group": "SiH₂(C), which leaves", "length_ang": 2.35, "bond_order": 0.95, "charge": 0.59}, {"atoms": "Si3–O4", "group": "OH", "length_ang": 1.674, "bond_order": 0.74, "charge": -0.92, "hydrogen_bonds_accepted": 0, "angle_from_the_leaving_atom": 112}, {"atoms": "Si3–H10", "group": "H", "length_ang": 1.485, "bond_order": 0.93, "charge": -0.16, "angle_from_the_leaving_atom": 112}, {"atoms": "Si3–H11", "group": "H", "length_ang": 1.491, "bond_order": 0.9, "charge": -0.18, "angle_from_the_leaving_atom": 110}], "highest_filled_eV": -9.554, "lowest_empty_eV": 0.855}, "etchant_with_its_waters": {"molecules": "OH⁻ + 3 H₂O", "highest_filled_eV": -9.85}}, "mechanism": "associative: the centre takes a new group, and the bond breaks afterwards", "lowest_path_found": [{"point": "the reactants' complex", "molecules": "Si₂CH₇O⁻ + 4 H₂O", "free_energy_at_25_C_kJ_per_mol": {"ωB97M-V": -9.6, "PBE0-D3(BJ)": -12.0, "r²SCAN-D4": -14.7, "LC-ωPBE-D3(BJ)": -6.5, "CCSD(T)": -11.7, "ωB97M-V in C-PCM": -11.5}, "energy_without_thermal_terms_by_ωB97M-V_kJ_per_mol": -72.3, "centre": "Si3", "centre's_charge": 0.84, "centre's_neighbours": [{"atoms": "Si3–Si2", "group": "SiH₂(C), which leaves", "length_ang": 2.356, "bond_order": 0.94, "charge": 0.55}, {"atoms": "Si3–O4", "group": "O", "length_ang": 1.622, "bond_order": 0.88, "charge": -1.03, "hydrogen_bonds_accepted": 3, "angle_from_the_leaving_atom": 111}, {"atoms": "Si3–H14", "group": "H", "length_ang": 1.502, "bond_order": 0.88, "charge": -0.2, "angle_from_the_leaving_atom": 108}, {"atoms": "Si3–H15", "group": "H", "length_ang": 1.501, "bond_order": 0.89, "charge": -0.2, "angle_from_the_leaving_atom": 109}]}, {"point": "saddle 1", "what": "Between the two ends of its descents, Si3–O5 forms.", "unstable_mode_per_cm": "62i", "that_mode_mostly_changes": ["Si3–O5"], "free_energy_at_25_C_kJ_per_mol": {"ωB97M-V": 42.8, "PBE0-D3(BJ)": 46.6, "r²SCAN-D4": 37.8, "LC-ωPBE-D3(BJ)": 51.1, "CCSD(T)": 49.0, "ωB97M-V in C-PCM": 37.2}, "energy_without_thermal_terms_by_ωB97M-V_kJ_per_mol": -29.3, "centre": "Si3", "centre's_charge": 0.85, "centre's_neighbours": [{"atoms": "Si3–Si2", "group": "SiH₂(C), which leaves", "length_ang": 2.343, "bond_order": 0.94, "charge": 0.58}, {"atoms": "Si3–O4", "group": "OH", "length_ang": 1.67, "bond_order": 0.75, "charge": -0.93, "hydrogen_bonds_accepted": 0, "angle_from_the_leaving_atom": 117}, {"atoms": "Si3–O5", "group": "OH", "length_ang": 2.586, "bond_order": 0.12, "charge": -0.92, "hydrogen_bonds_accepted": 2, "angle_from_the_leaving_atom": 76}, {"atoms": "Si3–H14", "group": "H", "length_ang": 1.509, "bond_order": 0.86, "charge": -0.22, "angle_from_the_leaving_atom": 105}, {"atoms": "Si3–H15", "group": "H", "length_ang": 1.487, "bond_order": 0.89, "charge": -0.19, "angle_from_the_leaving_atom": 115}]}, {"point": "intermediate 1", "what": "an adduct", "molecules": "Si₂CH₉O₂⁻ + 3 H₂O", "free_energy_at_25_C_kJ_per_mol": {"ωB97M-V": 16.1, "PBE0-D3(BJ)": 23.0, "r²SCAN-D4": 19.7, "LC-ωPBE-D3(BJ)": 22.8, "CCSD(T)": 20.9, "ωB97M-V in C-PCM": 12.4}, "energy_without_thermal_terms_by_ωB97M-V_kJ_per_mol": -58.2, "centre": "Si3", "centre's_charge": 0.87, "centre's_neighbours": [{"atoms": "Si3–Si2", "group": "SiH₂(C), which leaves", "length_ang": 2.365, "bond_order": 0.92, "charge": 0.51}, {"atoms": "Si3–O4", "group": "OH", "length_ang": 1.861, "bond_order": 0.47, "charge": -0.93, "hydrogen_bonds_accepted": 1, "angle_from_the_leaving_atom": 91}, {"atoms": "Si3–O5", "group": "OH", "length_ang": 1.857, "bond_order": 0.47, "charge": -0.93, "hydrogen_bonds_accepted": 1, "angle_from_the_leaving_atom": 94}, {"atoms": "Si3–H14", "group": "H", "length_ang": 1.491, "bond_order": 0.88, "charge": -0.21, "angle_from_the_leaving_atom": 124}, {"atoms": "Si3–H15", "group": "H", "length_ang": 1.499, "bond_order": 0.89, "charge": -0.21, "angle_from_the_leaving_atom": 116}]}, {"point": "saddle 2", "what": "Between the two ends of its descents, Si3–Si2 breaks and H23 moves from O5 to Si2.", "unstable_mode_per_cm": "128i", "that_mode_mostly_changes": ["Si2–Si3"], "free_energy_at_25_C_kJ_per_mol": {"ωB97M-V": 45.3, "PBE0-D3(BJ)": 55.8, "r²SCAN-D4": 52.8, "LC-ωPBE-D3(BJ)": 70.5, "CCSD(T)": 51.2, "ωB97M-V in C-PCM": 36.1}, "energy_without_thermal_terms_by_ωB97M-V_kJ_per_mol": -26.5, "centre": "Si3", "centre's_charge": 1.25, "centre's_neighbours": [{"atoms": "Si3–Si2", "group": "SiH₂(C), which leaves", "length_ang": 3.072, "bond_order": 0.32, "charge": 0.04}, {"atoms": "Si3–O4", "group": "OH", "length_ang": 1.691, "bond_order": 0.67, "charge": -0.91, "hydrogen_bonds_accepted": 1, "angle_from_the_leaving_atom": 175}, {"atoms": "Si3–O5", "group": "OH", "length_ang": 1.68, "bond_order": 0.68, "charge": -0.9, "hydrogen_bonds_accepted": 1, "angle_from_the_leaving_atom": 84}, {"atoms": "Si3–H14", "group": "H", "length_ang": 1.477, "bond_order": 0.86, "charge": -0.2, "angle_from_the_leaving_atom": 75}, {"atoms": "Si3–H15", "group": "H", "length_ang": 1.479, "bond_order": 0.86, "charge": -0.21, "angle_from_the_leaving_atom": 77}], "other_imaginary_modes_counted_as_real_per_cm": ["36i"]}, {"point": "the products' complex", "molecules": "SiH₃O₂⁻ + SiCH₆ + 3 H₂O", "free_energy_at_25_C_kJ_per_mol": {"ωB97M-V": -117.6, "PBE0-D3(BJ)": -95.9, "r²SCAN-D4": -112.4, "LC-ωPBE-D3(BJ)": -100.3, "CCSD(T)": -112.7, "ωB97M-V in C-PCM": -117.7}, "energy_without_thermal_terms_by_ωB97M-V_kJ_per_mol": -173.9, "centre": "Si3", "centre's_charge": 1.34, "centre's_neighbours": [{"atoms": "Si3–Si2", "group": "SiH₃(C), which leaves", "length_ang": 4.546, "bond_order": 0, "charge": 0.8}, {"atoms": "Si3–O4", "group": "OH", "length_ang": 1.669, "bond_order": 0.72, "charge": -0.96, "hydrogen_bonds_accepted": 0}, {"atoms": "Si3–O5", "group": "O", "length_ang": 1.599, "bond_order": 0.95, "charge": -1.08, "hydrogen_bonds_accepted": 2}, {"atoms": "Si3–H14", "group": "H", "length_ang": 1.5, "bond_order": 0.83, "charge": -0.26}, {"atoms": "Si3–H15", "group": "H", "length_ang": 1.494, "bond_order": 0.85, "charge": -0.24}], "imaginary_modes_counted_as_real_per_cm": ["4i"]}], "barrier": {"at_25_C_kJ_per_mol": {"ωB97M-V": 54.9, "PBE0-D3(BJ)": 67.8, "r²SCAN-D4": 67.5, "LC-ωPBE-D3(BJ)": 76.9, "CCSD(T)": 63.0, "ωB97M-V in C-PCM": 48.7}, "range_over_the_methods_kJ_per_mol": 28.2, "that_range_as_percent_of_ωB97M-V's_barrier": 51, "by_ωB97M-V_it_runs": "from the reactants' complex to saddle 2", "its_parts_by_ωB97M-V_kJ_per_mol": {"energy_in_a_vacuum": 16.0, "the_continuum": 29.7, "zero_point_energy": 3.2, "thermal_enthalpy": -3.8, "minus_T_times_entropy": 9.8}, "the_same_rise_by_the_structures'_B3LYP-D4_kJ_per_mol": 84.2}, "rates": [{"celsius": 25, "barrier_by_ωB97M-V_kJ_per_mol": 54.9, "log10_of_the_rate_per_second_with_1_mol_per_L_of_etchant": {"ωB97M-V": 3.2, "PBE0-D3(BJ)": 0.9, "r²SCAN-D4": 1.0, "LC-ωPBE-D3(BJ)": -0.7, "CCSD(T)": 1.8, "ωB97M-V in C-PCM": 4.3}, "log10_of_the_dilute_rate_constant_from_the_separate_reactants_by_ωB97M-V_L_per_mol_s": 4.9}, {"celsius": 80, "barrier_by_ωB97M-V_kJ_per_mol": 56.2, "log10_of_the_rate_per_second_with_1_mol_per_L_of_etchant": {"ωB97M-V": 4.5, "PBE0-D3(BJ)": 2.6, "r²SCAN-D4": 2.7, "LC-ωPBE-D3(BJ)": 0.9, "CCSD(T)": 3.4, "ωB97M-V in C-PCM": 5.4}}], "another_path": {"mechanism": "associative: the centre takes a new group, and the bond breaks afterwards", "points": ["the reactants' complex", "saddle 1", "intermediate 1", {"point": "saddle 3", "what": "Between the two ends of its descents, Si3–Si2 breaks.", "unstable_mode_per_cm": "129i", "that_mode_mostly_changes": ["Si2–Si3"], "free_energy_at_25_C_kJ_per_mol": {"ωB97M-V": 45.4, "PBE0-D3(BJ)": 55.8, "r²SCAN-D4": 52.8, "LC-ωPBE-D3(BJ)": 70.4, "CCSD(T)": 51.3, "ωB97M-V in C-PCM": 36.3}, "energy_without_thermal_terms_by_ωB97M-V_kJ_per_mol": -26.9, "centre": "Si3", "centre's_charge": 1.25, "centre's_neighbours": [{"atoms": "Si3–Si2", "group": "SiH₂(C), which leaves", "length_ang": 3.059, "bond_order": 0.33, "charge": 0.04}, {"atoms": "Si3–O4", "group": "OH", "length_ang": 1.691, "bond_order": 0.67, "charge": -0.91, "hydrogen_bonds_accepted": 1, "angle_from_the_leaving_atom": 174}, {"atoms": "Si3–O5", "group": "OH", "length_ang": 1.681, "bond_order": 0.68, "charge": -0.9, "hydrogen_bonds_accepted": 1, "angle_from_the_leaving_atom": 85}, {"atoms": "Si3–H14", "group": "H", "length_ang": 1.479, "bond_order": 0.86, "charge": -0.21, "angle_from_the_leaving_atom": 77}, {"atoms": "Si3–H15", "group": "H", "length_ang": 1.477, "bond_order": 0.86, "charge": -0.2, "angle_from_the_leaving_atom": 74}]}, {"point": "intermediate 2", "what": "an intermediate with the bond broken and a new group on the centre", "molecules": "SiH₄O₂ + SiCH₅⁻ + 3 H₂O", "free_energy_at_25_C_kJ_per_mol": {"ωB97M-V": 17.1, "PBE0-D3(BJ)": 22.9, "r²SCAN-D4": 15.8, "LC-ωPBE-D3(BJ)": 40.0, "CCSD(T)": 24.2, "ωB97M-V in C-PCM": 7.9}, "energy_without_thermal_terms_by_ωB97M-V_kJ_per_mol": -48.1, "centre": "Si3", "centre's_charge": 1.36, "centre's_neighbours": [{"atoms": "Si3–Si2", "group": "SiH₂(C), which leaves", "length_ang": 4.045, "bond_order": 0, "charge": 0.07}, {"atoms": "Si3–O4", "group": "OH", "length_ang": 1.644, "bond_order": 0.78, "charge": -0.94, "hydrogen_bonds_accepted": 1, "angle_from_the_leaving_atom": 47}, {"atoms": "Si3–O6", "group": "OH", "length_ang": 1.647, "bond_order": 0.77, "charge": -0.95, "hydrogen_bonds_accepted": 0, "angle_from_the_leaving_atom": 105}, {"atoms": "Si3–H14", "group": "H", "length_ang": 1.486, "bond_order": 0.86, "charge": -0.23, "angle_from_the_leaving_atom": 69}, {"atoms": "Si3–H15", "group": "H", "length_ang": 1.48, "bond_order": 0.89, "charge": -0.2, "angle_from_the_leaving_atom": 148}]}, {"point": "saddle 4", "what": "Between the two ends of its descents, H16 moves from O4 to Si2.", "unstable_mode_per_cm": "270i", "that_mode_mostly_changes": ["Si2–H16", "O4–H16"], "free_energy_at_25_C_kJ_per_mol": {"ωB97M-V": 16.6, "PBE0-D3(BJ)": 21.5, "r²SCAN-D4": 13.2, "LC-ωPBE-D3(BJ)": 38.5, "CCSD(T)": 24.0, "ωB97M-V in C-PCM": 7.7}, "energy_without_thermal_terms_by_ωB97M-V_kJ_per_mol": -46.3, "note": "By ωB97M-V, with the thermal terms, it lies under a neighbouring minimum, and so is no barrier from that side.", "centre": "Si3", "centre's_charge": 1.35, "centre's_neighbours": [{"atoms": "Si3–Si2", "group": "SiH₂(C), which leaves", "length_ang": 4.017, "bond_order": 0, "charge": 0.12}, {"atoms": "Si3–O4", "group": "OH", "length_ang": 1.639, "bond_order": 0.79, "charge": -0.95, "hydrogen_bonds_accepted": 1, "angle_from_the_leaving_atom": 46}, {"atoms": "Si3–O6", "group": "OH", "length_ang": 1.649, "bond_order": 0.76, "charge": -0.95, "hydrogen_bonds_accepted": 0, "angle_from_the_leaving_atom": 106}, {"atoms": "Si3–H14", "group": "H", "length_ang": 1.488, "bond_order": 0.85, "charge": -0.23, "angle_from_the_leaving_atom": 69}, {"atoms": "Si3–H15", "group": "H", "length_ang": 1.481, "bond_order": 0.89, "charge": -0.2, "angle_from_the_leaving_atom": 147}], "other_changing_bonds": [{"atoms": "Si2–H16", "length_ang": 2.01, "bond_order": 0.38}, {"atoms": "O4–H16", "length_ang": 1.116, "bond_order": 0.52}]}, "the products' complex"], "barrier_at_25_C_kJ_per_mol": {"ωB97M-V": 55.0, "PBE0-D3(BJ)": 67.8, "r²SCAN-D4": 67.5, "LC-ωPBE-D3(BJ)": 76.9, "CCSD(T)": 63.1, "ωB97M-V in C-PCM": 48.7}}, "net_reaction": {"about": "That bond's reaction with the neutral reagent, between separate molecules in the continuum with no explicit water, each at 1 mol/L but for water, which is pure. Against eight measured equilibria, ωB97M-V's net reactions are 28 kJ/mol (109%) too favourable for the four in which HF replaces a borate's OH, and 6 (47%) off on average for the rest.", "smiles": "C[SiH2][SiH2]O + O >> C[SiH3] + O[SiH2]O", "free_energy_at_25_C_kJ_per_mol": {"ωB97M-V": -122.5, "PBE0-D3(BJ)": -101.0, "r²SCAN-D4": -115.4, "LC-ωPBE-D3(BJ)": -107.6, "CCSD(T)": -117.5, "ωB97M-V in C-PCM": -127.0}, "energy_without_thermal_terms_by_ωB97M-V_kJ_per_mol": -107.9}, "starts_in_the_search": 7906, "series": ["SiH₂(OH) bound to a substituted Si, in which what changes is the group that leaves", "SiH₂(OH)–SiH₂CH₃ with each etchant"], "structures_ang": {"the separate cluster": ["C 1.801 -0.253 -0.047", "Si 0.369 0.837 -0.577", "Si -1.688 -0.167 -0.044", "O -1.810 -0.515 1.590", "H 1.757 -1.226 -0.563", "H 1.761 -0.438 1.039", "H 2.768 0.222 -0.281", "H 0.449 2.168 0.091", "H 0.403 1.080 -2.048", "H -2.842 0.726 -0.317", "H -1.876 -1.412 -0.843", "H -1.093 -1.023 2.000"], "the reactants' complex": ["C 0.033 -0.375 2.581", "Si 1.664 -0.619 1.675", "Si 1.306 -1.266 -0.562", "O 0.250 -0.270 -1.285", "O -2.243 -0.410 -0.408", "O -2.108 2.297 0.328", "O 0.452 2.316 -0.816", "O -0.274 -0.458 -3.864", "H -0.568 -1.298 2.550", "H -0.551 0.426 2.100", "H 0.193 -0.100 3.636", "H 2.497 -1.631 2.395", "H 2.440 0.658 1.721", "H 0.820 -2.687 -0.554", "H 2.626 -1.320 -1.275", "H -2.228 -0.974 0.380", "H -1.290 -0.393 -0.733", "H -2.275 1.347 0.134", "H -1.198 2.427 -0.022", "H 0.418 1.324 -0.998", "H 1.169 2.431 -0.176", "H -0.075 -0.405 -2.880", "H -1.059 -1.022 -3.925"], "saddle 1": ["C -2.712 -0.386 -0.545", "Si -1.588 -1.862 -0.238", "Si 0.571 -1.511 -1.075", "O 0.900 -0.017 -1.745", "O 0.509 -0.083 1.080", "O 1.651 2.471 -0.502", "O -0.453 2.270 1.309", "O 2.965 0.633 1.149", "H -2.337 0.505 -0.020", "H -3.736 -0.592 -0.194", "H -2.757 -0.157 -1.622", "H -2.199 -3.048 -0.922", "H -1.578 -2.213 1.212", "H 0.635 -2.328 -2.342", "H 1.669 -2.094 -0.259", "H 1.041 0.759 -1.164", "H 0.273 -0.701 1.785", "H 2.280 1.946 0.044", "H 0.873 2.573 0.093", "H -0.146 1.283 1.255", "H -1.332 2.294 0.903", "H 3.476 -0.015 0.642", "H 1.997 0.271 1.157"], "intermediate 1": ["C -2.047 -1.866 0.392", "Si -1.124 -0.328 0.973", "Si 1.235 -0.442 0.841", "O 1.412 1.077 1.902", "O 1.220 -1.820 -0.405", "O 0.131 -0.697 -2.554", "O 0.210 2.111 -2.249", "O 0.657 3.111 0.358", "H -1.863 -2.045 -0.679", "H -1.705 -2.755 0.947", "H -3.135 -1.767 0.541", "H -1.529 -0.046 2.389", "H -1.640 0.845 0.200", "H 2.051 0.304 -0.160", "H 1.904 -1.304 1.868", "H 0.963 1.016 2.759", "H 0.739 -2.609 -0.114", "H 0.554 -1.179 -1.781", "H 0.686 -0.910 -3.318", "H 0.368 2.371 -1.314", "H 0.202 1.129 -2.265", "H 0.913 2.375 0.990", "H -0.200 3.427 0.679"], "saddle 2": ["C 0.760 3.925 -0.296", "Si 0.743 2.587 -1.692", "Si 0.085 0.384 0.346", "O -0.387 -0.738 1.519", "O 0.330 -0.650 -0.955", "O 1.155 -3.040 1.559", "O -0.382 -3.324 -0.739", "O -2.510 -2.387 0.876", "H 0.833 4.965 -0.656", "H -0.157 3.848 0.315", "H 1.611 3.746 0.385", "H -0.285 3.190 -2.656", "H 1.996 2.986 -2.478", "H -1.107 1.255 0.335", "H 1.306 1.010 0.899", "H 0.218 -1.507 1.656", "H 0.656 -3.315 0.751", "H 0.901 -3.678 2.243", "H -1.231 -3.163 -0.271", "H -3.187 -1.890 0.392", "H -0.093 -2.411 -0.969", "H -1.840 -1.711 1.145", "H 0.584 -0.083 -1.711"], "the products' complex": ["C 1.640 2.009 -0.377", "Si 0.485 1.474 -1.745", "Si 0.027 -0.777 2.179", "O -0.931 0.574 1.972", "O 0.307 -1.602 0.839", "O -3.096 0.072 0.315", "O 2.627 -1.637 -0.383", "O -1.619 -1.871 -0.880", "H 1.357 3.004 0.003", "H 1.609 1.297 0.460", "H 2.677 2.062 -0.748", "H 0.559 2.420 -2.893", "H 0.844 0.124 -2.255", "H -0.640 -1.632 3.214", "H 1.267 -0.217 2.794", "H -1.739 0.449 1.417", "H -3.181 0.805 -0.314", "H -2.640 -0.648 -0.196", "H 2.483 -1.170 -1.219", "H -0.856 -1.809 -0.209", "H 1.734 -1.600 0.084", "H -1.987 -2.760 -0.771", "H -0.927 1.434 -1.287"], "saddle 3": ["C 0.879 3.870 -0.167", "Si 0.621 2.607 -1.608", "Si 0.054 0.351 0.378", "O -0.402 -0.795 1.535", "O 0.238 -0.653 -0.958", "O 1.013 -3.177 1.543", "O -0.500 -3.323 -0.784", "O -2.570 -2.394 0.909", "H 0.887 4.928 -0.479", "H 0.082 3.754 0.589", "H 1.836 3.666 0.345", "H -0.559 3.248 -2.345", "H 1.719 3.057 -2.577", "H 1.305 0.936 0.907", "H -1.122 1.243 0.435", "H 0.192 -1.577 1.634", "H 1.955 -3.106 1.327", "H 0.568 -3.377 0.683", "H -1.333 -3.163 -0.289", "H -3.251 -1.877 0.453", "H -0.204 -2.409 -0.999", "H -1.883 -1.735 1.175", "H 0.474 -0.073 -1.708"], "intermediate 2": ["C -0.251 -2.620 -1.020", "Si -0.965 -0.977 -1.735", "Si 2.347 0.876 -0.334", "O 0.985 1.415 -1.078", "O -1.995 0.590 1.327", "O 2.210 0.816 1.306", "O 0.207 -0.654 2.342", "O -0.747 2.882 0.446", "H 0.655 -2.911 -1.580", "H -0.949 -3.474 -1.044", "H 0.058 -2.466 0.028", "H -1.535 -1.435 -3.074", "H -2.307 -0.901 -0.989", "H 2.680 -0.470 -0.869", "H 3.449 1.830 -0.592", "H 0.298 0.641 -1.391", "H -2.169 0.096 0.503", "H 1.487 0.258 1.705", "H -1.613 1.449 1.018", "H 0.167 -0.586 3.308", "H -0.624 -0.219 2.016", "H -0.100 2.428 -0.151", "H -1.289 3.432 -0.140"], "saddle 4": ["C -0.246 -2.615 -1.027", "Si -0.955 -0.967 -1.722", "Si 2.336 0.874 -0.337", "O 0.972 1.402 -1.078", "O -1.997 0.596 1.341", "O 2.211 0.827 1.307", "O 0.209 -0.648 2.352", "O -0.745 2.872 0.436", "H 0.668 -2.895 -1.580", "H -0.943 -3.469 -1.076", "H 0.048 -2.479 0.028", "H -1.494 -1.390 -3.083", "H -2.304 -0.891 -0.996", "H 2.670 -0.479 -0.857", "H 3.446 1.817 -0.606", "H 0.264 0.597 -1.390", "H -2.180 0.100 0.521", "H 1.491 0.270 1.710", "H -1.611 1.451 1.024", "H 0.170 -0.583 3.318", "H -0.624 -0.214 2.028", "H -0.099 2.409 -0.159", "H -1.287 3.417 -0.154"]}, "run_times": ["search by a learned potential (OrbMol-v2) plus a model of solvation, 3 runs (11 to 23 atoms): 21 to 1,183 s each on 16 vCPUs (AMD EPYC).", "convergence of saddles, with the descents to their ends, by B3LYP-D4 in C-PCM water, in PySCF, 4 runs (23 atoms): 341 to 794 s each on 8 vCPUs (AMD EPYC, Intel Xeon).", "relaxation of the lowest candidates by B3LYP-D4 in C-PCM water, in PySCF, 4 runs (23 atoms): 233 to 294 s each on 8 vCPUs (AMD EPYC, Intel Xeon).", "vibrations by B3LYP-D4 in C-PCM water, in PySCF, 8 runs (23 atoms): 327 to 545 s each on 16 vCPUs (AMD EPYC, Intel Xeon).", "relaxation of the lowest candidates by B3LYP-D4 in C-PCM water, in PySCF, 5 runs (3 to 12 atoms): 17 to 108 s each on 4 vCPUs (AMD EPYC, Intel Xeon).", "vibrations by B3LYP-D4 in C-PCM water, in PySCF, 5 runs (3 to 12 atoms): 7 to 156 s each on 4 vCPUs (AMD EPYC, Intel Xeon).", "search by a learned potential (OrbMol-v2) plus a model of solvation, 3 runs (3 to 8 atoms): 10 to 135 s each on 4 vCPUs (AMD EPYC, Intel Xeon).", "def2-TZVPD single points in PySCF, in four functionals in SMD water, and in ωB97M-V also in C-PCM and a vacuum, 13 runs (3 to 23 atoms): 18 to 684 s each on 4 vCPUs (AMD EPYC, Intel Xeon)."]}